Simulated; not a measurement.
{"formula": "Sc2Ni2Zn3", "space_group": "C2/m", "property": "electric field gradients and quadrupole couplings", "method": {"name": "r²SCAN", "program": "our DFT code", "known_error": "In our tests on 74 crystals, 83 quadrupole couplings of various elements lay typically 10% from the measured ones, and within 25% four times in five, though small ones can be far off."}, "notes": ["The gradients are for atoms at rest. Vzz is the tensor's principal value of largest size. A coupling is the size of eQVzz/h, for the isotope's tabulated quadrupole moment Q (Stone, IAEA, INDC(NDS)-0833, 2021). A site's number counts its element's sites in the structure's order.", "The gradient at Ni is less sure than the known error says. In our repeats of gradients over 0.3 × 10²¹ V/m² that passed our other checks, our DFT code's and VASP's sizes differed by over a quarter at 17 of 48 sites of Ni and 12 of 44 of Ir, against 4% of all others."], "caution": "Some of these results are doubtful; see the notes after them.", "values": {"sites": {"Sc": {"Vzz_1e21_V_per_m2": 1.34, "asymmetry": 0.04, "Vzz_axis": "at 55° to its shortest bond (to Ni)", "isotope": "45Sc", "quadrupole_coupling_size_MHz": 7.11, "highest_NQR_line_MHz": 1.52}, "Ni": {"Vzz_1e21_V_per_m2": 2.13, "asymmetry": 0.96, "isotope": "61Ni", "quadrupole_coupling_size_MHz": 8.33, "highest_NQR_line_MHz": 4.76}, "Zn1": {"Vzz_1e21_V_per_m2": 6.24, "asymmetry": 0.91, "isotope": "67Zn", "quadrupole_coupling_size_MHz": 18.4, "highest_NQR_line_MHz": 4.94}, "Zn2": {"Vzz_1e21_V_per_m2": 3.87, "asymmetry": 0.03, "isotope": "67Zn", "quadrupole_coupling_size_MHz": 11.4, "highest_NQR_line_MHz": 3.42}}}, "structure": {"cell": {"a": 9.282, "b": 3.961, "c": 6.112, "beta": 108.06}, "sites": [["Sc", "4i", 0.3698, 0, 0.2677], ["Ni", "4i", 0.1223, 0, 0.4357], ["Zn", "2a", 0, 0, 0], ["Zn", "4i", 0.3449, 0, 0.7787]], "relaxed_in": "r²SCAN", "starting_structure": "a calculated one from the Alexandria database"}, "ground_state": {"method": "r²SCAN", "program": "our DFT code", "energy_above_hull_meV_per_atom": 74, "magnetic_order": "none"}, "notes_on_the_results": {"notes": ["At Ni, Zn1 and Zn2, a coarser mesh of k-points may change the gradient by up to a quarter, or by 0.04 × 10²¹ V/m² where it is small.", "Where the asymmetry is near 1, Vzz's sign and axis say little.", "The remaining notes are on the crystal's structure and ground state.", "The crystal lies 74 meV per atom above another structure of this formula, one built by analogy with a form of Ca₂Ni₂Zn₃, in space group C2/m too but with its atoms arranged differently."]}, "run_times": {"this_property": ["Our DFT code, r²SCAN single point with electric field gradients, 2 runs (7 atoms): 34 s (1,944 k-points) and 71 s (4,032 k-points) on 16 vCPUs (Intel Xeon)."]}}